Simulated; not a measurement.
{"material": "amorphous Y₀.₉La₀.₁O₀.₉₁N₀.₃₉ on monolayer MoS₂", "family": "amorphous insulators on monolayer channels", "design": {"channel": "MoS2", "host": "Y", "guest": "La", "share": 0.1, "nitrogen": 0.3}, "what": "one periodic stack of amorphous Y₀.₉La₀.₁O₀.₉₁N₀.₃₉ and monolayer MoS₂, with two interfaces", "formula": "La5Mo12Y43H8N20O46S24", "method": "A stack is periodic, with one perfect trigonal prismatic sheet of 12 formula units between the two faces of a film of the insulator. The film was melted and quenched alone by the learned potential PET-MAD, with every mass set to 25 u, and four hydrogens on each face, which extra anions balance (two H₂O in an oxide). Restraints kept it within 21 Å, the anions apart, and each hydrogen on an anion near its face. That potential, with D3's dispersion, laid the sheet on the film and set the stack's height. Then r²SCAN+rVV10 relaxed its atoms for up to about eight steps at Γ, and r²SCAN at one other k-point lined up the sheet and the film's middle by the potentials at their atoms. The insulator's edges are medians over 6 cells of the glass alone, which PET-MAD quenched and r²SCAN relaxed. They are from PBE0 with 1/ε∞ of exact exchange, in one snapshot of PET-MAD's zero-point and 300 K vibrations. The sheet is cut from the 2H crystal, as r²SCAN+rVV10 relaxes that. Its edges are the free sheet's in HSE06, each moved as spin–orbit coupling moves r²SCAN's. The code is our DFT code, but for the crystal, the spin–orbit shifts and the glass's ε∞, which are VASP's.", "check_against_measurements": {"summary": "This method failed its check, against 20 barriers for holes by photoemission on MoS₂ and WS₂ of one or more layers. A change of insulator was 1.31 eV off (root mean square), where 0.5 was allowed and predicting no change gives 1.28. The values were 1.0 eV off, and the worst, one each of TiO₂ and ZnO, 2.5 eV. Three changes of channel on silica were 0.95 eV off, against 0.57. Six conduction edges by internal photoemission were from 0.4 eV too low to 1.4 eV too high. These figures are from before hydrogen was tethered to the anions in the melt. The channel's gap, which the barrier for electrons subtracts, is unchecked, as are the density, the permittivity and the bonds.", "properties": {}}, "caveats": ["The barriers rest on the dipoles of the film's faces, which the potential and the assumed amount of hydrogen set, and the standard errors leave that out. The potential feels no long-range field, and nothing keeps a film unpolarised. So a stack's barriers are for the film's middle, between faces whose own can differ by 2 eV. An insulator that is grown on a sheet may meet it quite differently, and its screening of the sheet's gap isn't included.", "A stack has a gap if r²SCAN gives it over 0.3 eV at its one k-point. The others are averaged in, and the mean is unsound if they are the majority.", "By our own rule, a cell is partly crystallised if its cations' strongest Bragg peak is over half a perfect crystal's. Glassy ones have 0.15 to 0.4 of it, and some lie between.", "The hybrid's gaps of these glasses can miss those of real films by about 2 eV either way. Silica's is 9.9 eV against a measured 8.9 (Afanas'ev and Stesmans, 2000).", "The quick quench leaves defects in some films, such as molecules of water, or silicon with under four anions."], "this_stack": {"electron_barrier_ev": null, "hole_barrier_ev": null, "r2scan_gap_at_one_k_point_ev": 0.079}, "mean_of_all_stacks": {"electron_barrier_ev": null, "hole_barrier_ev": null, "percent_with_a_gap": 0.0}, "partly_crystallised": false, "strongest_bragg_peak_of_the_cations": 0.346, "closest_pair_across_without_hydrogen": {"atoms": "S–O", "angstrom": 2.86}, "hydrogens_on_no_anion": 0, "oxygens_with_two_or_more_hydrogens": 0, "quench_ps": 14.1, "structure_from_learned_potential": {"lattice_angstrom": [[11.0, 0.0, 0.0], [-5.5, 9.526, 0.0], [0.0, 0.0, 25.984]], "sites_fractional": [["Mo", 0.1852, 0.6796, 0.0522], ["S", 0.8563, 0.3502, 0.9942], ["S", 0.8523, 0.3486, 0.1128], ["Mo", 0.3495, 0.0133, 0.0527], ["S", 0.0192, 0.681, 0.992], ["S", 0.0212, 0.6835, 0.1112], ["Mo", 0.1822, 0.1806, 0.0515], ["S", 0.8517, 0.849, 0.9901], ["S", 0.8493, 0.8464, 0.1106], ["Mo", 0.3515, 0.5138, 0.0514], ["S", 0.0169, 0.1811, 0.992], ["S", 0.0168, 0.1794, 0.112], ["Mo", 0.5195, 0.8472, 0.0513], ["S", 0.1834, 0.5134, 0.9926], ["S", 0.1864, 0.5142, 0.1124], ["Mo", 0.5154, 0.3458, 0.0511], ["S", 0.1843, 0.0145, 0.9916], ["S", 0.1813, 0.0145, 0.1113], ["Mo", 0.6854, 0.6817, 0.0498], ["S", 0.3488, 0.3456, 0.9909], ["S", 0.3501, 0.347, 0.1114], ["Mo", 0.8506, 0.014, 0.0512], ["S", 0.518, 0.6809, 0.991], ["S", 0.5204, 0.6806, 0.1101], ["Mo", 0.6846, 0.1814, 0.0523], ["S", 0.3502, 0.8467, 0.9932], ["S", 0.3531, 0.8463, 0.111], ["Mo", 0.8531, 0.5151, 0.0523], ["S", 0.5147, 0.178, 0.9927], ["S", 0.5165, 0.1818, 0.112], ["Mo", 0.0165, 0.8475, 0.0509], ["S", 0.6859, 0.5115, 0.9911], ["S", 0.6823, 0.5147, 0.1102], ["Mo", 0.0192, 0.3469, 0.053], ["S", 0.6842, 0.0149, 0.9916], ["S", 0.6841, 0.0146, 0.1109], ["O", 0.585, 0.8833, 0.6627], ["Y", 0.9355, 0.1021, 0.8241], ["O", 0.9554, 0.3265, 0.4187], ["Y", 0.7138, 0.0722, 0.2925], ["O", 0.97, 0.3694, 0.2765], ["Y", 0.3554, 0.3715, 0.6936], ["Y", 0.2487, 0.8439, 0.564], ["O", 0.2346, 0.3442, 0.3071], ["O", 0.6101, 0.2686, 0.588], ["O", 0.577, 0.6738, 0.3167], ["Y", 0.7016, 0.6958, 0.4598], ["N", 0.3891, 0.6392, 0.2188], ["O", 0.7379, 0.1838, 0.4938], ["O", 0.694, 0.2356, 0.8999], ["N", 0.3976, 0.1914, 0.3263], ["O", 0.4848, 0.9719, 0.5551], ["O", 0.8385, 0.1498, 0.6211], ["Y", 0.705, 0.3898, 0.7349], ["Y", 0.9335, 0.3611, 0.6586], ["O", 0.4501, 0.9577, 0.7647], ["Y", 0.4559, 0.1846, 0.2459], ["Y", 0.9948, 0.7336, 0.6646], ["O", 0.6801, 0.5146, 0.5054], ["Y", 0.6168, 0.082, 0.6218], ["O", 0.6309, 0.5205, 0.3924], ["N", 0.2391, 0.8424, 0.6529], ["Y", 0.9133, 0.2273, 0.5432], ["Y", 0.2649, 0.4549, 0.579], ["Y", 0.5113, 0.1604, 0.5143], ["Y", 0.4012, 0.7592, 0.8077], ["Y", 0.1336, 0.7321, 0.3348], ["N", 0.0191, 0.7787, 0.5502], ["Y", 0.2077, 0.5166, 0.2636], ["Y", 0.6823, 0.0096, 0.7351], ["Y", 0.5917, 0.6766, 0.2309], ["La", 0.772, 0.4098, 0.4119], ["O", 0.7768, 0.6258, 0.6129], ["N", 0.6684, 0.9084, 0.2304], ["O", 0.3645, 0.5894, 0.8716], ["O", 0.517, 0.4422, 0.864], ["O", 0.8903, 0.8771, 0.658], ["O", 0.1436, 0.0997, 0.8434], ["N", 0.1824, 0.6109, 0.796], ["O", 0.1231, 0.3444, 0.513], ["Y", 0.445, 0.3999, 0.4529], ["Y", 0.7168, 0.4384, 0.8696], ["La", 0.3493, 0.7052, 0.6655], ["Y", 0.8218, 0.4444, 0.2631], ["O", 0.3802, 0.8869, 0.872], ["O", 0.2717, 0.0201, 0.5079], ["O", 0.7017, 0.833, 0.5213], ["O", 0.3109, 0.6724, 0.5781], ["Y", 0.4617, 0.0635, 0.3769], ["N", 0.1543, 0.3865, 0.6675], ["N", 0.9371, 0.528, 0.7113], ["O", 0.3162, 0.9825, 0.2122], ["Y", 0.7769, 0.0975, 0.4205], ["N", 0.047, 0.8742, 0.2982], ["N", 0.3762, 0.3332, 0.5362], ["Y", 0.18, 0.1597, 0.5078], ["Y", 0.0941, 0.8199, 0.4607], ["Y", 0.283, 0.9857, 0.7182], ["Y", 0.4623, 0.4232, 0.3244], ["O", 0.7023, 0.009, 0.8212], ["N", 0.4781, 0.9221, 0.3137], ["N", 0.5826, 0.4885, 0.7144], ["N", 0.0762, 0.3206, 0.8456], ["Y", 0.8755, 0.8592, 0.5714], ["Y", 0.9998, 0.6544, 0.7878], ["Y", 0.4552, 0.7402, 0.3669], ["O", 0.8904, 0.5664, 0.3361], ["N", 0.9089, 0.8371, 0.4216], ["Y", 0.4189, 0.8542, 0.2312], ["La", 0.1582, 0.0797, 0.3521], ["Y", 0.6528, 0.6935, 0.6721], ["Y", 0.0201, 0.1104, 0.6665], ["O", 0.5532, 0.9274, 0.4264], ["O", 0.6221, 0.2803, 0.8069], ["O", 0.9652, 0.4309, 0.5797], ["N", 0.2179, 0.5835, 0.3559], ["O", 0.2595, 0.7543, 0.4839], ["O", 0.5312, 0.246, 0.4382], ["La", 0.8252, 0.7489, 0.3383], ["O", 0.17, 0.7032, 0.2534], ["O", 0.6999, 0.1924, 0.3654], ["O", 0.9679, 0.5792, 0.4624], ["O", 0.8908, 0.0873, 0.3475], ["N", 0.9312, 0.1492, 0.7419], ["Y", 0.1129, 0.3966, 0.7608], ["Y", 0.5686, 0.4456, 0.5841], ["N", 0.4534, 0.6205, 0.449], ["O", 0.2362, 0.1441, 0.686], ["Y", 0.0945, 0.8374, 0.2217], ["N", 0.4592, 0.547, 0.6301], ["Y", 0.5671, 0.5653, 0.7913], ["Y", 0.2898, 0.3334, 0.8564], ["O", 0.7699, 0.5733, 0.7994], ["O", 0.3233, 0.4105, 0.7762], ["Y", 0.1181, 0.5209, 0.8783], ["O", 0.9481, 0.5551, 0.8681], ["O", 0.0752, 0.8427, 0.7415], ["N", 0.5782, 0.4395, 0.2522], ["O", 0.015, 0.0879, 0.5695], ["O", 0.5582, 0.7436, 0.7539], ["O", 0.6837, 0.1962, 0.6964], ["O", 0.8678, 0.6406, 0.2171], ["O", 0.2264, 0.9134, 0.3897], ["Y", 0.0424, 0.3165, 0.3459], ["Y", 0.8829, 0.553, 0.5417], ["Y", 0.5642, 0.0853, 0.8416], ["N", 0.6702, 0.2135, 0.2398], ["Y", 0.4857, 0.8052, 0.5009], ["O", 0.2324, 0.2416, 0.4264], ["La", 0.1683, 0.5272, 0.451], ["H", 0.8275, 0.6124, 0.1832], ["H", 0.597, 0.4463, 0.2133], ["H", 0.7004, 0.1971, 0.2045], ["H", 0.7376, 0.9575, 0.201], ["H", 0.4276, 0.6153, 0.9007], ["H", 0.3664, 0.8686, 0.9086], ["H", 0.7273, 0.2178, 0.9316], ["H", 0.1593, 0.0213, 0.8447]]}, "structure_after_r2scan": {"lattice_angstrom": [[11.0, 0.0, 0.0], [-5.5, 9.526, 0.0], [0.0, 0.0, 25.984]], "sites_fractional": [["Mo", 0.2026, 0.6456, 0.0533], ["S", 0.8696, 0.3129, 0.9932], ["S", 0.8677, 0.315, 0.1126], ["Mo", 0.3649, 0.9788, 0.0533], ["S", 0.0373, 0.6468, 0.9918], ["S", 0.036, 0.6487, 0.1111], ["Mo", 0.1989, 0.1468, 0.052], ["S", 0.8673, 0.8153, 0.9911], ["S", 0.867, 0.8133, 0.112], ["Mo", 0.3676, 0.4813, 0.0527], ["S", 0.0331, 0.1478, 0.9922], ["S", 0.0333, 0.1462, 0.1128], ["Mo", 0.5352, 0.8138, 0.0531], ["S", 0.2001, 0.4795, 0.9925], ["S", 0.2034, 0.4809, 0.1141], ["Mo", 0.5321, 0.3124, 0.0514], ["S", 0.2015, 0.9815, 0.9917], ["S", 0.1964, 0.9793, 0.1118], ["Mo", 0.7009, 0.6483, 0.0509], ["S", 0.3651, 0.3137, 0.9917], ["S", 0.367, 0.3128, 0.1124], ["Mo", 0.8668, 0.9805, 0.0521], ["S", 0.5332, 0.6482, 0.9922], ["S", 0.535, 0.6472, 0.1132], ["Mo", 0.6992, 0.1472, 0.0524], ["S", 0.3676, 0.8128, 0.9937], ["S", 0.3688, 0.8126, 0.1136], ["Mo", 0.8687, 0.4804, 0.0516], ["S", 0.5292, 0.1425, 0.9932], ["S", 0.5318, 0.1475, 0.1126], ["Mo", 0.0339, 0.8143, 0.0508], ["S", 0.7011, 0.4805, 0.9916], ["S", 0.6998, 0.4801, 0.1106], ["Mo", 0.0356, 0.3145, 0.053], ["S", 0.6999, 0.981, 0.9922], ["S", 0.7013, 0.9822, 0.1123], ["O", 0.5704, 0.9008, 0.664], ["Y", 0.924, 0.1232, 0.8235], ["O", 0.9591, 0.327, 0.4225], ["Y", 0.73, 0.0666, 0.2925], ["O", 0.9834, 0.3594, 0.2811], ["Y", 0.3392, 0.3925, 0.6928], ["Y", 0.2438, 0.862, 0.5674], ["O", 0.2473, 0.3484, 0.3031], ["O", 0.6154, 0.2909, 0.5848], ["O", 0.5518, 0.6522, 0.3119], ["Y", 0.7049, 0.7053, 0.4577], ["N", 0.3841, 0.6346, 0.2102], ["O", 0.7341, 0.1999, 0.4905], ["O", 0.6835, 0.2714, 0.9012], ["N", 0.3923, 0.1759, 0.3173], ["O", 0.4791, 0.9875, 0.5537], ["O", 0.8261, 0.1618, 0.6202], ["Y", 0.6886, 0.4147, 0.734], ["Y", 0.9102, 0.3691, 0.6606], ["O", 0.4351, 0.9815, 0.7682], ["Y", 0.4578, 0.1818, 0.2386], ["Y", 0.9857, 0.7572, 0.6656], ["O", 0.6839, 0.5248, 0.5006], ["Y", 0.6044, 0.0992, 0.621], ["O", 0.631, 0.524, 0.3886], ["N", 0.2341, 0.8787, 0.6574], ["Y", 0.9069, 0.2371, 0.542], ["Y", 0.2235, 0.4799, 0.5891], ["Y", 0.4971, 0.1735, 0.5102], ["Y", 0.3843, 0.7854, 0.8141], ["Y", 0.1278, 0.7198, 0.3369], ["N", 0.0123, 0.7849, 0.5524], ["Y", 0.2116, 0.512, 0.2653], ["Y", 0.6652, 0.0272, 0.7368], ["Y", 0.5833, 0.6617, 0.2288], ["La", 0.7739, 0.4143, 0.4166], ["O", 0.7553, 0.6415, 0.6084], ["N", 0.6842, 0.8972, 0.2303], ["O", 0.3421, 0.6141, 0.8777], ["O", 0.5043, 0.4816, 0.8654], ["O", 0.8789, 0.8924, 0.6563], ["O", 0.1378, 0.1287, 0.8445], ["N", 0.1669, 0.6344, 0.7992], ["O", 0.1288, 0.3585, 0.5176], ["Y", 0.4423, 0.4057, 0.4453], ["Y", 0.6986, 0.4684, 0.868], ["La", 0.3324, 0.7391, 0.6776], ["Y", 0.8214, 0.413, 0.2729], ["O", 0.3736, 0.9261, 0.8764], ["O", 0.2542, 0.0211, 0.5029], ["O", 0.7125, 0.8582, 0.5147], ["O", 0.2784, 0.6915, 0.5936], ["Y", 0.4672, 0.0649, 0.3721], ["N", 0.1343, 0.4022, 0.6719], ["N", 0.9231, 0.5484, 0.7112], ["O", 0.3197, 0.9724, 0.2085], ["Y", 0.7783, 0.1082, 0.419], ["N", 0.0413, 0.8585, 0.2939], ["N", 0.3911, 0.3144, 0.5227], ["Y", 0.1757, 0.1748, 0.5045], ["Y", 0.0969, 0.8226, 0.4613], ["Y", 0.2683, 0.0144, 0.723], ["Y", 0.4646, 0.4109, 0.3209], ["O", 0.6937, 0.0414, 0.8236], ["N", 0.4956, 0.9182, 0.3135], ["N", 0.5685, 0.5169, 0.7133], ["N", 0.0588, 0.3431, 0.8462], ["Y", 0.874, 0.8743, 0.5697], ["Y", 0.9831, 0.6746, 0.788], ["Y", 0.4562, 0.7357, 0.3677], ["O", 0.8927, 0.557, 0.3395], ["N", 0.9121, 0.8263, 0.4149], ["Y", 0.4286, 0.8558, 0.2326], ["La", 0.1518, 0.0587, 0.3476], ["Y", 0.6324, 0.7041, 0.6626], ["Y", 0.0025, 0.1244, 0.6676], ["O", 0.5532, 0.9382, 0.4239], ["O", 0.5979, 0.3076, 0.8064], ["O", 0.9669, 0.4398, 0.5813], ["N", 0.2212, 0.5799, 0.3582], ["O", 0.2641, 0.7604, 0.4884], ["O", 0.5228, 0.2467, 0.4311], ["La", 0.8158, 0.7307, 0.335], ["O", 0.1895, 0.7066, 0.2576], ["O", 0.7077, 0.2033, 0.3595], ["O", 0.9715, 0.581, 0.4667], ["O", 0.8987, 0.0893, 0.3506], ["N", 0.9148, 0.1678, 0.7422], ["Y", 0.0958, 0.4204, 0.761], ["Y", 0.5513, 0.4531, 0.5773], ["N", 0.4636, 0.6358, 0.4489], ["O", 0.2193, 0.1662, 0.6886], ["Y", 0.097, 0.8152, 0.2206], ["N", 0.4356, 0.5455, 0.6237], ["Y", 0.5534, 0.5952, 0.7888], ["Y", 0.2765, 0.3634, 0.8549], ["O", 0.7547, 0.5987, 0.7985], ["O", 0.31, 0.4393, 0.7763], ["Y", 0.0988, 0.5416, 0.8792], ["O", 0.929, 0.5777, 0.8697], ["O", 0.0592, 0.8631, 0.7427], ["N", 0.587, 0.439, 0.2494], ["O", 0.0107, 0.1023, 0.5677], ["O", 0.5341, 0.772, 0.7594], ["O", 0.6701, 0.2166, 0.6968], ["O", 0.8978, 0.5905, 0.216], ["O", 0.2291, 0.9094, 0.3873], ["Y", 0.0718, 0.316, 0.3553], ["Y", 0.8751, 0.5587, 0.5441], ["Y", 0.5551, 0.1172, 0.8415], ["N", 0.6669, 0.1921, 0.238], ["Y", 0.4949, 0.8319, 0.4979], ["O", 0.2199, 0.263, 0.4186], ["La", 0.1702, 0.5339, 0.4546], ["H", 0.845, 0.5606, 0.1844], ["H", 0.6319, 0.4511, 0.2138], ["H", 0.7058, 0.1903, 0.2022], ["H", 0.763, 0.9583, 0.2051], ["H", 0.4133, 0.6314, 0.903], ["H", 0.3596, 0.9028, 0.9124], ["H", 0.7619, 0.2746, 0.919], ["H", 0.1535, 0.0517, 0.8512]]}, "definitions": "The barrier for holes is the channel's valence edge less the insulator's, and that for electrons is the insulator's conduction edge less the channel's. By our own rule, the glass's valence edge passes over one filled level for every 20 anions, which in oxides usually puts it 0.2 to 0.7 eV under the highest, and with nitrogen can put it further. Its conduction edge passes over up to as many empty levels that are spread over fewer than ten atoms.", "notes_on_the_results": {"why_null": "Most of this design's stacks have no gap, so charge can cross their interfaces and pin the line-up. The mean barriers are left null, as are those of each stack with no gap."}, "run_times": ["r²SCAN and HSE06 on the channel in our DFT code, 2 runs (3 to 12 atoms): 8 to 30 s each on 16 vCPUs (AMD EPYC, Intel Xeon).", "melt, quench and vibrations of the glass with PET-MAD, 6 runs (99 atoms): 1,767 to 1,987 s each on 4 vCPUs (AMD EPYC).", "r²SCAN relaxation of the glass in our DFT code, 6 runs (99 atoms): 132 to 660 s each on 16 vCPUs (AMD EPYC, Intel Xeon).", "levels of the glass in our DFT code, once with HSE06 and twice with dielectric-dependent PBE0, 6 runs (99 atoms): 228 to 455 s each on 16 vCPUs (AMD EPYC).", "melt and quench of the film with PET-MAD, 16 runs (122 atoms): 691 to 2,136 s each on 4 vCPUs (AMD EPYC, Intel Xeon).", "relaxation of the sheet on the film with PET-MAD and D3, 16 runs (158 atoms): 229 to 1,014 s each on 4 vCPUs (AMD EPYC, Intel Xeon).", "r²SCAN+rVV10 relaxation of the stack in our DFT code, 16 runs (158 atoms): 66 to 253 s each on 16 vCPUs (AMD EPYC, Intel Xeon)."]}